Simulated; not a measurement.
{"formula": "Na2USnS4", "space_group": "P2/m", "property": "effective masses", "method": {"name": "r²SCAN without spin–orbit coupling or phonons, as the bare bands' conductivity masses, averaged over each edge's carriers at 300 K", "program": "The DFT code and BoltzTraP2 26.3.1"}, "notes": ["A carrier's mass is the harmonic mean over directions.", "The distance to the next band is the least at one k-point, among the states within 0.1 eV of the edge.", "The moments are held in their order, which a real crystal may have lost at 300 K. Another order, even of nearly the same energy, can halve or double a heavy mass.", "Values are capped at 50 mₑ. A heavier mass is only rough, and the interpolation's noise can make it far too light.", "In reality an actinide's 5f bands are much changed by spin–orbit coupling and by correlation, which are left out, so the figures for any edge that is made of them are only a rough guide.", "The remaining notes are on the crystal's structure and ground state.", "A partly filled 5f shell has several states in r²SCAN, and a calculation can end in one that is up to 0.1 eV per atom above the lowest, with another gap and another ranking of the magnetic orders.", "The ground state's moments on uranium are the spins alone, without the orbital moments that spin–orbit coupling brings. The real moments on uranium, and their order, may be quite different, or they may vanish.", "r²SCAN puts the filled 5f levels of uranium too high and the empty ones too low, so the real gap may be much wider than r²SCAN's.", "With spin–orbit coupling a gap in r²SCAN is usually too narrow, so it needn't be nearer the real one than the gap without.", "r²SCAN can choose the wrong magnetic order, or give one to a crystal that really has none."], "caution": "Some of these results are doubtful; see the notes after them.", "values": {"electron_mass_mₑ": 8.7, "electron_masses_by_direction_mₑ": {"along b": 3.6, "along a": 15, "normal to the ab plane": "over 50"}, "electron_density_of_states_mass_mₑ": 6.2, "effective_density_of_conduction_states_at_300_K_per_cm3": 3.8e+20, "distance_to_the_next_conduction_band_of_its_spin_eV": 0.07, "hole_mass_mₑ": 2.3, "hole_masses_by_direction_mₑ": {"along b": 0.77, "along a": "over 50", "normal to the ab plane": "over 50"}, "hole_density_of_states_mass_mₑ": 5.6, "effective_density_of_valence_states_at_300_K_per_cm3": 3.3e+20, "distance_to_the_next_valence_band_of_its_spin_eV": 0.22}, "structure": {"cell": {"a": 6.906, "b": 4.081, "c": 7.178, "beta": 109.49}, "sites": [["Na", "1a", 0, 0, 0], ["Na", "1f", 0, 0.5, 0.5], ["U", "1e", 0.5, 0.5, 0], ["Sn", "1g", 0.5, 0, 0.5], ["S", "2m", 0.271, 0, 0.7679], ["S", "2n", 0.2708, 0.5, 0.2343]], "relaxed_in": "r²SCAN", "starting_structure": "a calculated one from the Alexandria database"}, "ground_state": {"method": "r²SCAN", "program": "dft", "energy_above_hull_meV_per_atom": 40, "magnetic_order": "antiferromagnetic"}, "notes_on_the_results": {"notes": ["Electrons: 3.61 mₑ along b, 15.0 along a and 1100 normal to the ab plane, with a harmonic mean of 8.70. Their density-of-states mass, with all bands and valleys, is 6.15 mₑ. At the edge's own wavevector, the next band of its spin lies 0.14 eV higher. Among the states within 0.1 eV of the edge, that vertical distance falls to about 0.07 eV.", "Holes: 0.77 mₑ along b, 190 along a and over 25000 normal to the ab plane, with a harmonic mean of 2.30. Their density-of-states mass, with all bands and valleys, is 5.62 mₑ. At the edge's own wavevector, the next band of its spin lies 0.45 eV lower. Among the states within 0.1 eV of the edge, that vertical distance falls to about 0.22 eV.", "The gap of these bands, 0.70 eV, is well under HSE06's, 1.80, so their edges may be other states than the real ones, or have other shapes.", "The magnetic cell is twice as large as the crystal's primitive cell. That folds the bands, so the next band can be the same one, brought from another wavevector."], "on_the_method": {"known_error": "We have no test on magnets or on bands as narrow as its electrons', whose masses depend strongly on the functional, and whose real carriers often hop as small polarons."}}, "run_times": {"this_property": ["r²SCAN single point with band energies, 6 runs (16 atoms, 120 k-points, spin-polarised): from 16 s (bands at 1 k-point) to 75 s (bands at 320 k-points) on 16 vCPUs, summing to 4.7 min.", "BoltzTraP2, band interpolation and Boltzmann transport (16 atoms, 12 bands, 403 irreducible k-points): 5 s on 4 vCPUs (Intel Xeon).", "Together these used 75 vCPU-minutes."]}}